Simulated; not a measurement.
{"formula": "VB", "space_group": "Cmcm", "property": "shifts of the vibrations at Γ with pressure", "method": {"name": "harmonic modes at Γ, from force constants by perturbation theory in r²SCAN, in cells with 2% less and more volume, with the shape and atoms relaxed", "program": "The DFT code, with our own scripts for the modes and their slopes", "known_error": "In our only test on a metal, Sb, the slope was nearly twice the measured one, while in 14 insulators without moments, half of 62 measured slopes, all under 10 cm⁻¹ per GPa, were met within 0.4."}, "notes": ["A Grüneisen parameter is −d ln ν/d ln V, and a slope is that times the frequency over the bulk modulus, both at zero pressure and 0 K.", "In our tests, two codes' Grüneisen parameters differed by up to 0.15 for lines above 170 cm⁻¹, and mostly by up to 0.4 for those from 90 to 150, and none under 90 was compared.", "The k-points can move a metal's low modes far: in our tests a denser mesh raised one by half in one metal, and made a large imaginary one real in another."], "caution": "Some of these results are doubtful; see the notes after them.", "values": {"highest_mode_slope_cm-1_per_GPa": 3.9, "highest_mode_gruneisen_parameter": 1.42, "least_gruneisen_parameter_of_modes_from_50_cm-1": 1.24, "modes": [{"frequency_cm-1": 287, "symmetry": "B3g", "allowed_in": "Raman", "gruneisen_parameter": 1.64, "slope_cm-1_per_GPa": 1.6, "kinetic_energy_and_motion": "V 98%"}, {"frequency_cm-1": 307, "symmetry": "B1g", "allowed_in": "Raman", "gruneisen_parameter": 1.69, "slope_cm-1_per_GPa": 1.8, "kinetic_energy_and_motion": "V 96%"}, {"frequency_cm-1": 368, "symmetry": "Ag", "allowed_in": "Raman", "gruneisen_parameter": 1.59, "slope_cm-1_per_GPa": 2.0, "kinetic_energy_and_motion": "V 98%"}, {"frequency_cm-1": 549, "symmetry": "B1u", "allowed_in": "infrared", "gruneisen_parameter": 1.39, "slope_cm-1_per_GPa": 2.7, "kinetic_energy_and_motion": "B 82%, V 18%"}, {"frequency_cm-1": 588, "symmetry": "B2u", "allowed_in": "infrared", "gruneisen_parameter": 1.48, "slope_cm-1_per_GPa": 3.0, "kinetic_energy_and_motion": "B 82%, V 18%"}, {"frequency_cm-1": 612, "symmetry": "B1g", "allowed_in": "Raman", "gruneisen_parameter": 1.24, "slope_cm-1_per_GPa": 2.6, "kinetic_energy_and_motion": "B 96%"}, {"frequency_cm-1": 625, "symmetry": "B3u", "allowed_in": "infrared", "gruneisen_parameter": 1.45, "slope_cm-1_per_GPa": 3.2, "kinetic_energy_and_motion": "B 82%, V 18%"}, {"frequency_cm-1": 682, "symmetry": "Ag", "allowed_in": "Raman", "gruneisen_parameter": 1.42, "slope_cm-1_per_GPa": 3.4, "kinetic_energy_and_motion": "B 98%; stretches B–B"}, {"frequency_cm-1": 791, "symmetry": "B3g", "allowed_in": "Raman", "gruneisen_parameter": 1.42, "slope_cm-1_per_GPa": 3.9, "kinetic_energy_and_motion": "B 98%; stretches B–B"}], "bulk_modulus_GPa": 286, "percent_change_of_axes_for_1_percent_of_volume": {"a": 0.37, "b": 0.32, "c": 0.31}}, "structure": {"cell": {"a": 3.031, "b": 8.004, "c": 2.957}, "sites": [["V", "4c", 0, 0.1476, 0.25], ["B", "4c", 0, 0.4373, 0.25]], "relaxed_in": "r²SCAN", "starting_structure": "a measured one from the Crystallography Open Database"}, "ground_state": {"method": "r²SCAN", "program": "dft", "energy_above_hull_meV_per_atom": 0, "magnetic_order": "none"}, "notes_on_the_results": {"notes": ["If it's really a metal, free electrons largely hide the infrared lines.", "A separate calculation of its harmonic spectrum, by frozen waves, found no imaginary mode at its own wavevectors."]}, "run_times": {"this_property": ["r²SCAN relaxation in a fixed cell, 6 runs (4 atoms, 5,760 k-points): from 5 s (1 step) to 16 s (3 steps) on 16 vCPUs, summing to 60 s.", "r²SCAN DFPT Γ-point phonons with their ground state, 3 runs (4 atoms, 5,760 k-points): 92 s to 2.0 min each on 16 vCPUs (AMD EPYC), summing to 5.3 min.", "Together these used 1.7 vCPU-hours."]}}